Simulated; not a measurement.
{"formula": "ScMgRuCu", "space_group": "F-43m", "property": "optical response and colour of a metal", "method": {"name": "r²SCAN", "program": "dft", "known_error": "In our tests on 21 metals, its reflectance near 633 nm missed the measured one by 4 percentage points in the median, but by 19 to 28 in copper, TiN and AuAl₂, and in an earlier test by 38 in VN."}, "notes": ["The spectrum is that of independent particles, without local fields or spin–orbit coupling. The free electrons' damping isn't calculated, but taken as 0.1 eV. The transitions between bands are smeared by 0.1 eV, and their lifetimes, which would smooth peaks and dips, are left out.", "A reflectance is a flat surface's at normal incidence, and the colour is that of its mirror reflection in daylight. They and ε are means over polarisations. The film is free-standing and has that mean ε, and the sunlight is AM1.5G. The sphere is far smaller than the wavelength, and a value for a range is a mean over photon energy.", "r²SCAN puts the filled d bands of Cu too high, so any transitions from them begin too low, in a true metal by some tenths of an eV.", "The lowest plasmon is taken as the first energy at which ε₁ rises through zero with an ε₂ under 2, or under 5 if that zero is sharp. The strongest peak of energy loss can lie far higher. Over 8 eV ε₁ often grazes zero, so the plasmon can be many eV wide, and another zero could have counted. Its energy hasn't been tested against measurement."], "structure": {"cell": {"a": 6.31}, "sites": [["Sc", "4a", 0, 0, 0], ["Mg", "4b", 0.5, 0.5, 0.5], ["Ru", "4c", 0.25, 0.25, 0.25], ["Cu", "4d", 0.75, 0.75, 0.75]], "relaxed_in": "r²SCAN", "starting_structure": "a calculated one from the Alexandria database"}, "values": {"unscreened_plasma_energy_of_free_electrons_eV": 3.26, "lowest_plasmon_eV": 12.96, "interband_onset_eV": null, "reflectance_percent": {"450 nm": 48, "550 nm": 54, "633 nm": 57, "650 nm": 57}, "permittivity_at_633_nm": {"ε1": -5.2, "ε2": 15}, "interband_ε2": {"0.5 eV": 203, "0.75 eV": 87, "1 eV": 44, "1.25 eV": 27, "1.5 eV": 18, "2 eV": 15, "3 eV": 12, "5 eV": 7.9}, "plasmonic_quality_−ε1/ε2_at_633_nm": 0.35, "colour_CIELAB": {"L*": 78, "a*": 2, "b*": 6, "C*": 6}, "sunlight_absorbed_by_an_opaque_piece_percent": 35, "daylight_through_a_10_nm_film_percent": 32, "absorption_of_a_small_sphere_in_water_um2_per_um3": {"400 to 700 nm": 20, "700 to 1350 nm": 4.8}, "mean_interband_ε2_from_800_to_2500_nm": 64}, "ground_state": {"method": "r²SCAN", "program": "dft", "energy_above_hull_meV_per_atom": 110, "magnetic_order": "none"}, "notes_on_the_results": {"notes": ["The mean ε₁ first rises through zero at 0.20 eV, but with an ε₂ of 167 that is too damped to count as a plasmon. The lowest zero that is sharp, or has little loss, is the plasmon at 12.96 eV.", "Up to 8 eV, the mean ε₂ of the transitions between bands has local peaks of 213 at 0.4 eV and 14 at 4.4 eV. It is already over 1 at 0.3 eV, the lowest energy that is looked at, so no onset is given. A clear window, in which it stays under 1 just above the plasmon, is looked for only where the plasmon lies under 5 eV.", "Between 0.5 and 5 eV, a small sphere of it in water absorbs with its most prominent peak at 3.35 eV, where its cross-section for each volume is 42 μm² per μm³ and ε is −1.3 + 8.0i. By 5 eV that cross-section has risen further, to 68. The sphere's plasmon needs ε₁ near −3.5 and a small ε₂."]}, "run_times": {"this_property": ["r²SCAN single point with independent-particle optics (4 atoms, 1,024 k-points, 59 bands, k·p interpolation between the k-points): 26 s on 4 vCPUs (Intel Xeon)."]}}